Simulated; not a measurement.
{"formula": "TiNiP", "space_group": "Pnma", "property": "relaxed structure and formation energy", "method": {"name": "r²SCAN", "program": "dft", "known_error": "On compounds other than oxides and halides in our tests, it missed measured formation enthalpies by 0.06 eV per atom and volumes by 1.6% on average. Its competing phases and elements may have used any of our builds. Put on one zero, their energies agreed within 0.13 meV per atom in nine of ten, but about one magnetic run in fifty ended in another state."}, "notes": ["A learned potential took the relaxation's first steps, and DFT finished it. No distortion of lower symmetry was looked for, except any that an order of spins or orbitals brings, so the crystal may be unstable against one.", "The hull is built from a list of measured and predicted phases of these elements, in the same method. Most of those were relaxed by a learned potential and then loosely by DFT, which in a few left the potential's cell as it was.", "In our tests the cohesive energies of 22 transition metals missed by 0.4 eV per atom on average, and a compound carries its elements' errors in proportion.", "The states at the Fermi level are averaged over about 0.1 eV.", "The formation energy is relative to ω-Ti (lower in r²SCAN than its usual form), ferromagnetic fcc Ni and black P (measured enthalpies usually start from red P or else from white P, which lies higher)."], "caution": "Some of these results are doubtful; see the notes after them.", "values": {"formation_energy_eV_per_atom": -1.131, "energy_above_hull_meV_per_atom": 0, "cohesive_energy_eV_per_atom": 5.37, "band_gap_eV": 0.0, "states_at_fermi_level_per_eV_per_atom": 0.62, "unenhanced_sommerfeld_coefficient_mJ_per_K2_per_mol_of_atoms": 1.47, "density_g_per_cm3": 6.19, "volume_Å3_per_atom": 12.31, "magnetic_order": "none", "dimensions_of_bonding": 3, "is_polar": false, "nearest_neighbours_Å": {"Ni–P": 2.25, "Ti–P": 2.53}, "neighbours": {"Ti": "5 P (1 at 2.53, 2 at 2.54 and 2 at 2.57 Å), 6 Ni (2 at 2.73, 3 at 2.77 and 1 at 2.81 Å) and 4 Ti (2 at 3.01 and 2 at 3.19 Å) [1 more P at 3.44 Å]", "Ni": "4 P (2 at 2.25, 1 at 2.28 and 1 at 2.31 Å), 2 Ni at 2.67 Å and 6 Ti (2 at 2.73, 3 at 2.77 and 1 at 2.81 Å) [NiP₄ tetrahedron, angles 99 to 118°]", "P": "4 Ni (2 at 2.25, 1 at 2.28 and 1 at 2.31 Å) and 5 Ti (1 at 2.53, 2 at 2.54 and 2 at 2.57 Å)"}, "lowest_mixture_of_other_formulas": [{"formula": "Ti3Ni5P4", "space_group": "Pm", "share_of_atoms": 0.714, "formation_energy_eV_per_atom": -0.972, "structure_is_by_analogy": true}, {"formula": "Ti3P2", "space_group": "Pnma", "share_of_atoms": 0.238, "formation_energy_eV_per_atom": -1.274, "structure_is_by_analogy": true}, {"formula": "TiNi3", "space_group": "P6_3/mmc", "share_of_atoms": 0.048, "formation_energy_eV_per_atom": -0.465, "structure_is_from": "the Materials Project"}], "energy_above_that_mixture_meV_per_atom": -111}, "structure": {"cell": {"a": 6.039, "b": 3.555, "c": 6.88}, "sites": [["Ti", "4c", 0.025, 0.25, 0.1756], ["Ni", "4c", 0.1474, 0.25, 0.5641], ["P", "4c", 0.2701, 0.25, 0.878]], "relaxed_in": "r²SCAN", "before_relaxation": {"source": "a calculated one from the Materials Project", "space_group": "Pnma", "cell": {"a": 6.049, "b": 3.55, "c": 6.882}, "sites": [["Ti", "4c", 0.0257, 0.25, 0.175], ["Ni", "4c", 0.1467, 0.25, 0.5635], ["P", "4c", 0.27, 0.25, 0.8772]]}}, "notes_on_the_results": {"notes": ["Through its 5 P, Ti shares edges with 6 Ti and 6 Ni, and corners with 8 Ti (Ti–P–Ti 136 to 138°) and 8 Ni. Through its 4 P, Ni shares edges with 6 Ti and 2 Ni, and corners with 8 Ti and 8 Ni (Ni–P–Ni 105 to 128°).", "Learned potentials relaxed some other structures of this formula and put them higher, and DFT didn't calculate them, so one may still be lower. The nearest is in space group P-62m, and is estimated to lie about 50 meV per atom higher.", "The relaxed crystal is itself among the listed phases, one from the Materials Project, and the Materials Project or the COD lists a sample in its space group.", "No lower state came from starting with parallel or opposed spins. The first, coarse run had moments, which died in the relaxation."]}, "run_times": {"relaxation_and_ground_state": ["r²SCAN single point, 13 runs: from 8 s (12 atoms, 60 k-points, spin-polarised) to 73 s (24 atoms, 120 k-points, spin-polarised, light settings) on 4 vCPUs, summing to 5.2 min.", "r²SCAN relaxation (12 atoms, 270 k-points, spin-polarised, 6 steps): 4 s on one H100 GPU.", "r²SCAN relaxation (12 atoms, 270 k-points, spin-polarised, 5 steps): 22 s on 16 vCPUs (AMD EPYC).", "r²SCAN single point with band energies (12 atoms, 320 k-points, bands at 256 k-points): 40 s on 4 vCPUs (Intel Xeon 6975P-C).", "Together these used 29 vCPU-minutes and 4 s of an H100."]}}